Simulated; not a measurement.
{"formula": "NaCeClF4", "space_group": "C2/m", "property": "spin–orbit splittings at the band edges", "method": {"name": "r²SCAN with spin–orbit coupling", "program": "dft", "known_error": "In our tests on 11 semiconductors with no atom heavier than tellurium, r²SCAN's split-off energies were typically 5% under the measured ones (in Carrier and Wei, arXiv:cond-mat/0403409), while its gaps are usually too narrow, and its spin splittings have had only one test against measurement (Sakano et al., arXiv:1205.3005)."}, "notes": ["The bands, and so the gap, were made self-consistent with spin–orbit coupling, with no atom moved.", "The crystal has an inversion, which with time reversal keeps every level twofold, so no band's spins are split.", "Coordinates of k are in the reciprocal axes of the conventional cell.", "The remaining notes are on the crystal's structure and ground state.", "The gap of a halide in r²SCAN is typically 25 to 35% too narrow, by our tests."], "values": {"r²SCAN_gap_without_the_coupling_eV": 1.15, "r²SCAN_gap_with_the_coupling_eV": 1.04, "valence_top_at": "Γ", "conduction_bottom_at": "zone-boundary point k = (1, 0, 0)", "valence_spin_splitting_meV": 0, "valence_spin_splitting_coefficient_α_eV_Å": 0, "conduction_spin_splitting_meV": 0, "conduction_spin_splitting_coefficient_α_eV_Å": 0}, "structure": {"cell": {"a": 11.063, "b": 7.073, "c": 6.603, "beta": 100.98}, "sites": [["Na", "4i", 0.1097, 0, 0.3499], ["Ce", "4i", 0.2809, 0, 0.889], ["Cl", "4i", 0.4616, 0, 0.2249], ["F", "4i", 0.0915, 0, 0.73], ["F", "4i", 0.2843, 0, 0.5716], ["F", "8j", 0.1833, 0.1873, 0.1218]], "relaxed_in": "r²SCAN", "starting_structure": "a calculated one from the Alexandria database"}, "ground_state": {"method": "r²SCAN", "program": "dft", "energy_above_hull_meV_per_atom": 62, "magnetic_order": "none"}, "notes_on_the_results": {"notes": ["Without the coupling, neither edge is a threefold level that lies clear of the other bands, so no split-off energy is given."]}, "run_times": {"this_property": ["r²SCAN+SOC single point with band energies (14 atoms, 48 k-points, with a search for the band edges over many further k-points): 29 s on 16 vCPUs (Intel Xeon)."]}}